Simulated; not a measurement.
{"material": "amorphous Hf₀.₈Al₀.₂O₁.₁₆N₀.₅ on 4H-SiC", "family": "amorphous insulators on GaN and silicon carbide", "design": {"channel": "4H-SiC", "host": "Hf", "guest": "Al", "share": 0.2, "nitrogen": 0.3}, "what": "one cell of amorphous Hf₀.₈Al₀.₂O₁.₁₆N₀.₅", "formula": "Al8Hf32N20O46", "method": "Quenched from the melt with the learned potential PET-MAD, which also gave the vibrations, and relaxed with its cell in r²SCAN (our DFT code). The gap with vibrations is from one snapshot, so its difference from the gap at rest is noisy. A gap is at Γ. It passes over one filled level for every 20 anions, and up to as many empty ones that are spread over fewer than ten atoms. The optical permittivity is from r²SCAN in VASP.", "check_against_measurements": {"summary": "Barriers for holes were compared with 18 photoemission values from three groups, mostly of simple oxides on GaN. A change of insulator within one group's values was 0.63 eV off, against 1.03 eV for predicting no change, but among the metal oxides alone it was hardly better than predicting no change. Barriers for electrons failed the same check (1.6 eV off, no better than no change), and oxynitrides, the interface's own dipole and the other properties are unchecked.", "properties": {"barrier for holes": {"bar": "missed, with an error in a change of 0.63 eV, where 0.5 was allowed and predicting no change gives 1.03", "least_change_taken_as_resolved": "0.65 eV"}}, "failed": {"barrier for electrons": "an error in a change of 1.63 eV, against a bar of 0.50 and 1.60 for predicting no change"}}, "known_limit": "Against 12 measured cases on GaN and SiC, ten of this method's conduction edges were within about 0.8 eV, as often high as low. MgO's was about 3 eV too low, and that of an oxide of Al and Ti 1.5 eV too high. So a change in the barrier for electrons between insulators was no better than predicting none.", "caveats": ["By our own rule, a cell is partly crystallised if its cations' strongest Bragg peak is over half a perfect crystal's. Glassy ones have 0.15 to 0.4 of it, and some lie between.", "The hybrid's gaps of these glasses can miss those of real films by about 2 eV either way. Silica's is 9.9 eV against a measured 8.9 (Afanas'ev and Stesmans, 2000), and MgO's barriers on GaN are 2.3 eV for holes and 0.1 for electrons, against a measured 1.2 and 2.8 (Supardan and colleagues, 2019)."], "quench_ps": 13.8, "partly_crystallised": false, "density_g_cm3": 8.95, "optical_permittivity_zz": 5.002, "gap_ev": {"r2scan": 3.27, "hse06": 4.124, "dielectric_dependent_pbe0": 4.468, "dielectric_dependent_pbe0_with_vibrations": 4.152}, "cations": {"Al": {"anions_around": 4.25, "median_bond_angstrom": 1.807}, "Hf": {"anions_around": 6.406, "median_bond_angstrom": 2.143}}, "largest_force_left_ev_angstrom": 0.04, "structure_from_learned_potential": {"lattice_angstrom": [[10.866, 0.0, 0.0], [0.0, 10.866, 0.0], [0.0, 0.0, 10.866]], "sites_fractional": [["O", 0.8872, 0.2439, 0.661], ["Hf", 0.516, 0.2393, 0.8655], ["O", 0.1815, 0.9908, 0.193], ["O", 0.8341, 0.8798, 0.0726], ["Al", 0.8782, 0.9798, 0.3745], ["Al", 0.2027, 0.6062, 0.6899], ["Hf", 0.4715, 0.2551, 0.2176], ["Hf", 0.6942, 0.7371, 0.0663], ["Hf", 0.0226, 0.6117, 0.9107], ["Hf", 0.74, 0.0444, 0.0865], ["O", 0.0495, 0.7857, 0.9774], ["N", 0.564, 0.8901, 0.494], ["O", 0.1138, 0.5191, 0.2939], ["O", 0.897, 0.5748, 0.432], ["O", 0.3202, 0.1939, 0.8915], ["O", 0.3665, 0.6524, 0.6518], ["O", 0.589, 0.6259, 0.4688], ["Hf", 0.2893, 0.0901, 0.7267], ["O", 0.0501, 0.0274, 0.9866], ["O", 0.6509, 0.8497, 0.7444], ["O", 0.7575, 0.4326, 0.9848], ["N", 0.0309, 0.3276, 0.4638], ["O", 0.9016, 0.0524, 0.2163], ["Hf", 0.049, 0.1708, 0.5803], ["O", 0.2718, 0.443, 0.6328], ["N", 0.5562, 0.598, 0.069], ["O", 0.0141, 0.5292, 0.0744], ["O", 0.9347, 0.4537, 0.8473], ["N", 0.0797, 0.2412, 0.2238], ["N", 0.4011, 0.7607, 0.907], ["N", 0.3003, 0.3183, 0.3603], ["O", 0.0851, 0.7721, 0.4781], ["Hf", 0.4294, 0.5989, 0.2343], ["Hf", 0.7913, 0.1584, 0.813], ["Hf", 0.8981, 0.4256, 0.5684], ["Hf", 0.1667, 0.9322, 0.529], ["O", 0.4033, 0.4079, 0.8324], ["N", 0.8501, 0.3852, 0.207], ["O", 0.856, 0.9766, 0.8357], ["Hf", 0.6643, 0.4534, 0.1407], ["O", 0.1656, 0.7677, 0.7305], ["Hf", 0.1742, 0.7032, 0.3234], ["Hf", 0.0455, 0.9128, 0.828], ["O", 0.2895, 0.8518, 0.3973], ["N", 0.3193, 0.6003, 0.3991], ["O", 0.0102, 0.7479, 0.2335], ["O", 0.8428, 0.8333, 0.4608], ["Hf", 0.7333, 0.5211, 0.8214], ["Al", 0.6059, 0.4589, 0.4468], ["O", 0.2808, 0.7368, 0.1792], ["Hf", 0.2072, 0.1403, 0.3282], ["Hf", 0.4268, 0.7484, 0.491], ["Al", 0.3093, 0.8245, 0.7844], ["N", 0.7829, 0.6829, 0.9116], ["O", 0.347, 0.9056, 0.6387], ["Hf", 0.4104, 0.24, 0.5141], ["Hf", 0.9292, 0.3535, 0.0199], ["O", 0.3062, 0.2284, 0.1375], ["Hf", 0.9236, 0.2431, 0.314], ["N", 0.7516, 0.6415, 0.2225], ["N", 0.1912, 0.5533, 0.8529], ["Hf", 0.6832, 0.7573, 0.369], ["Hf", 0.9359, 0.7044, 0.5659], ["O", 0.5548, 0.56, 0.7871], ["N", 0.1211, 0.3121, 0.9887], ["N", 0.4515, 0.1814, 0.6849], ["Hf", 0.5843, 0.0287, 0.3609], ["Hf", 0.2177, 0.1013, 0.022], ["O", 0.6447, 0.1127, 0.925], ["O", 0.6991, 0.0976, 0.6567], ["Al", 0.4691, 0.9068, 0.9535], ["O", 0.5385, 0.3181, 0.0541], ["O", 0.1542, 0.2367, 0.721], ["Hf", 0.4203, 0.5825, 0.9392], ["Al", 0.7903, 0.8228, 0.8122], ["Hf", 0.2172, 0.3635, 0.8359], ["Al", 0.7273, 0.2106, 0.5381], ["Hf", 0.1982, 0.4433, 0.4547], ["Hf", 0.3642, 0.902, 0.2209], ["N", 0.5404, 0.4288, 0.2878], ["N", 0.2514, 0.1224, 0.524], ["N", 0.4092, 0.0753, 0.3098], ["O", 0.5783, 0.1851, 0.46], ["Hf", 0.9213, 0.5641, 0.2477], ["O", 0.8536, 0.1855, 0.9925], ["N", 0.7469, 0.37, 0.4854], ["Hf", 0.1874, 0.3809, 0.1536], ["N", 0.5053, 0.7768, 0.2803], ["N", 0.0846, 0.0097, 0.6756], ["O", 0.6731, 0.3152, 0.7938], ["O", 0.3274, 0.5046, 0.1015], ["Al", 0.4364, 0.496, 0.6818], ["O", 0.4965, 0.4104, 0.5579], ["O", 0.8172, 0.5726, 0.6596], ["O", 0.8062, 0.1176, 0.4284], ["O", 0.2318, 0.9612, 0.8629], ["Hf", 0.0089, 0.9033, 0.1233], ["O", 0.6066, 0.9018, 0.0405], ["O", 0.6308, 0.1415, 0.2037], ["Hf", 0.5583, 0.9778, 0.6664], ["O", 0.3771, 0.9924, 0.0588], ["O", 0.9318, 0.7771, 0.7386], ["O", 0.7231, 0.9257, 0.2843], ["O", 0.0703, 0.5627, 0.5971], ["O", 0.4565, 0.9986, 0.8227], ["N", 0.0456, 0.0419, 0.4213]]}, "structure_after_r2scan": {"lattice_angstrom": [[11.014, 0.132, -0.138], [0.132, 10.5, -0.05], [-0.138, -0.05, 11.144]], "sites_fractional": [["O", 0.8957, 0.2552, 0.6688], ["Hf", 0.5138, 0.2297, 0.8582], ["O", 0.1771, 0.9974, 0.1872], ["O", 0.8287, 0.8896, 0.0691], ["Al", 0.8852, 0.9768, 0.3787], ["Al", 0.169, 0.5941, 0.6943], ["Hf", 0.4688, 0.2514, 0.2074], ["Hf", 0.6963, 0.7413, 0.0637], ["Hf", 0.9996, 0.6146, 0.9223], ["Hf", 0.7312, 0.0541, 0.0775], ["O", 0.0459, 0.7902, 0.9835], ["N", 0.5757, 0.8841, 0.5011], ["O", 0.108, 0.5276, 0.3038], ["O", 0.8655, 0.6005, 0.4323], ["O", 0.3255, 0.2026, 0.8928], ["O", 0.4146, 0.6656, 0.6408], ["O", 0.5892, 0.6201, 0.4518], ["Hf", 0.2958, 0.0925, 0.7256], ["O", 0.0476, 0.0353, 0.9882], ["O", 0.6642, 0.8517, 0.7489], ["O", 0.7521, 0.432, 0.9942], ["N", 0.0252, 0.3305, 0.4629], ["O", 0.895, 0.0587, 0.2223], ["Hf", 0.0476, 0.1662, 0.5765], ["O", 0.2707, 0.4762, 0.6301], ["N", 0.5558, 0.6054, 0.0736], ["O", 0.0119, 0.5263, 0.0872], ["O", 0.9245, 0.4396, 0.8663], ["N", 0.072, 0.2548, 0.2238], ["N", 0.4018, 0.7577, 0.8934], ["N", 0.2941, 0.317, 0.3677], ["O", 0.0828, 0.7606, 0.4782], ["Hf", 0.4266, 0.6056, 0.2304], ["Hf", 0.7999, 0.1655, 0.8102], ["Hf", 0.8882, 0.4221, 0.567], ["Hf", 0.172, 0.9202, 0.5372], ["O", 0.3941, 0.4151, 0.825], ["N", 0.8433, 0.3876, 0.2117], ["O", 0.8682, 0.9777, 0.832], ["Hf", 0.6643, 0.4519, 0.1445], ["O", 0.1898, 0.7612, 0.6987], ["Hf", 0.1733, 0.7133, 0.322], ["Hf", 0.0556, 0.9185, 0.8337], ["O", 0.2859, 0.8565, 0.3961], ["N", 0.3219, 0.6004, 0.3882], ["O", 0.0062, 0.7591, 0.2351], ["O", 0.8481, 0.8447, 0.4808], ["Hf", 0.7344, 0.5097, 0.8241], ["Al", 0.594, 0.4488, 0.4417], ["O", 0.2784, 0.7382, 0.1794], ["Hf", 0.1965, 0.1394, 0.3292], ["Hf", 0.4399, 0.7515, 0.478], ["Al", 0.3454, 0.7806, 0.7412], ["N", 0.7922, 0.6798, 0.9183], ["O", 0.3602, 0.9118, 0.6386], ["Hf", 0.4099, 0.2202, 0.4996], ["Hf", 0.9277, 0.3482, 0.0332], ["O", 0.3002, 0.2327, 0.1399], ["Hf", 0.9206, 0.2445, 0.3165], ["N", 0.7525, 0.6444, 0.2175], ["N", 0.1587, 0.5537, 0.8502], ["Hf", 0.7111, 0.7407, 0.3802], ["Hf", 0.937, 0.7104, 0.5768], ["O", 0.558, 0.5524, 0.7957], ["N", 0.1225, 0.3065, 0.9915], ["N", 0.4527, 0.182, 0.678], ["Hf", 0.5775, 0.0, 0.352], ["Hf", 0.2147, 0.1091, 0.0156], ["O", 0.6551, 0.1115, 0.9146], ["O", 0.7082, 0.0998, 0.6598], ["Al", 0.4607, 0.9096, 0.9482], ["O", 0.5363, 0.3114, 0.0494], ["O", 0.1565, 0.2428, 0.7166], ["Hf", 0.431, 0.5771, 0.941], ["Al", 0.8027, 0.8219, 0.8187], ["Hf", 0.2096, 0.3636, 0.8425], ["Al", 0.724, 0.2007, 0.5323], ["Hf", 0.199, 0.45, 0.4547], ["Hf", 0.3559, 0.9093, 0.2172], ["N", 0.5354, 0.4226, 0.2817], ["N", 0.246, 0.1203, 0.528], ["N", 0.4018, 0.0784, 0.3161], ["O", 0.5834, 0.1567, 0.4617], ["Hf", 0.9196, 0.5653, 0.2543], ["O", 0.8514, 0.1827, 0.9951], ["N", 0.7382, 0.3651, 0.4822], ["Hf", 0.1834, 0.3888, 0.1525], ["N", 0.5045, 0.7961, 0.2827], ["N", 0.0721, 0.9993, 0.6703], ["O", 0.6733, 0.3171, 0.795], ["O", 0.3278, 0.5051, 0.0981], ["Al", 0.4379, 0.496, 0.6782], ["O", 0.4877, 0.4042, 0.5511], ["O", 0.816, 0.5702, 0.6684], ["O", 0.8364, 0.1221, 0.4481], ["O", 0.2272, 0.9842, 0.8639], ["Hf", 0.0036, 0.9158, 0.1239], ["O", 0.6005, 0.906, 0.0352], ["O", 0.6233, 0.1298, 0.2057], ["Hf", 0.5677, 0.9799, 0.6662], ["O", 0.3752, 0.9934, 0.058], ["O", 0.9486, 0.7609, 0.7567], ["O", 0.7365, 0.9143, 0.3], ["O", 0.0495, 0.5511, 0.5939], ["O", 0.4665, 0.014, 0.8268], ["N", 0.0549, 0.0308, 0.4158]]}, "run_times": ["r²SCAN and HSE06 on the channel's crystal in our DFT code (8 atoms): 8 s on 16 vCPUs (Intel Xeon).", "melt, quench and vibrations of the glass with PET-MAD, 6 runs (106 atoms): 945 to 2,847 s each on 4 vCPUs (AMD EPYC, Intel Xeon).", "r²SCAN relaxation of the glass in our DFT code, 6 runs (106 atoms): 215 to 670 s each on 16 vCPUs (AMD EPYC, Intel Xeon).", "levels of the glass in our DFT code, once with HSE06 and twice with dielectric-dependent PBE0, 6 runs (106 atoms): 436 to 1,176 s each on 16 vCPUs (AMD EPYC, Intel Xeon).", "melt and quench of the insulator on the channel with PET-MAD, 10 runs (279 atoms): 593 to 1,929 s each on 16 vCPUs (AMD EPYC, Intel Xeon).", "r²SCAN relaxation of the stack in our DFT code, 10 runs (375 atoms): 245 to 558 s each on 16 vCPUs (AMD EPYC, Intel Xeon)."]}